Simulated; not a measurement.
{"material": "amorphous Hf₀.₈B₀.₂O₁.₃₈N₀.₃₅ on GaN", "family": "amorphous insulators on GaN and silicon carbide", "design": {"channel": "GaN", "host": "Hf", "guest": "B", "share": 0.2, "nitrogen": 0.2}, "what": "one periodic stack of amorphous Hf₀.₈B₀.₂O₁.₃₈N₀.₃₅ and GaN(0001), with two interfaces", "formula": "Ga120Hf33B8H18N136O63", "method": "Quenched from the melt with the learned potential PET-MAD, and partly relaxed in r²SCAN with the channel's inner planes held. The barriers use this stack's line-up, HSE06 edges for the channel, and dielectric-dependent PBE0 edges for the vibrating glass. The channel is two mirrored halves, whose backs are capped with hydrogen and face each other across a gap.", "check_against_measurements": {"summary": "Barriers for holes were compared with 18 photoemission values from three groups, mostly of simple oxides on GaN. A change of insulator within one group's values was 0.63 eV off, against 1.03 eV for predicting no change, but among the metal oxides alone it was hardly better than predicting no change. Barriers for electrons failed the same check (1.6 eV off, no better than no change), and oxynitrides, the interface's own dipole and the other properties are unchecked.", "properties": {"barrier for holes": {"bar": "missed, with an error in a change of 0.63 eV, where 0.5 was allowed and predicting no change gives 1.03", "least_change_taken_as_resolved": "0.65 eV"}}, "failed": {"barrier for electrons": "an error in a change of 1.63 eV, against a bar of 0.50 and 1.60 for predicting no change"}}, "known_limit": "Against 12 measured cases on GaN and SiC, ten of this method's conduction edges were within about 0.8 eV, as often high as low. MgO's was about 3 eV too low, and that of an oxide of Al and Ti 1.5 eV too high. So a change in the barrier for electrons between insulators was no better than predicting none.", "caveats": ["By our own rule, a cell is partly crystallised if its cations' strongest Bragg peak is over half a perfect crystal's. Glassy ones have 0.15 to 0.4 of it, and some lie between.", "The hybrid's gaps of these glasses can miss those of real films by about 2 eV either way. Silica's is 9.9 eV against a measured 8.9 (Afanas'ev and Stesmans, 2000), and MgO's barriers on GaN are 2.3 eV for holes and 0.1 for electrons, against a measured 1.2 and 2.8 (Supardan and colleagues, 2019)."], "against_photoemission": "This very pair wasn't compared. In the check's HfO₂ on GaN, the barrier for holes is 0.31 eV above the median of 2 series of measurements (whose values span 1.3 eV). Nitrogen moves the valence edge, and this design may miss by another amount.", "quench_ps": 13.8, "partly_crystallised": false, "strongest_bragg_peak_of_the_cations": 0.195, "barriers_ev": {"electrons": 1.442, "holes": 0.395}, "r2scan_gap_at_one_k_point_ev": 2.163, "largest_force_left_ev_angstrom": 0.084, "structure_from_learned_potential": {"lattice_angstrom": [[9.567, 5.524, 0.0], [-9.567, 5.524, 0.0], [0.0, 0.0, 44.754]], "sites_fractional": [["Ga", 0.0045, 0.5049, 0.6273], ["Ga", 0.1696, 0.8332, 0.6293], ["Ga", 0.9966, 0.9993, 0.625], ["Ga", 0.1561, 0.3262, 0.6249], ["Ga", 0.3395, 0.6593, 0.6279], ["Ga", 0.3309, 0.1692, 0.6272], ["Ga", 0.4994, 0.4994, 0.6248], ["Ga", 0.669, 0.8351, 0.6257], ["Ga", 0.4933, 0.9905, 0.6262], ["Ga", 0.6657, 0.3321, 0.628], ["Ga", 0.8346, 0.6723, 0.6241], ["Ga", 0.8296, 0.1728, 0.6284], ["N", 0.1743, 0.6699, 0.6136], ["N", 0.3319, 0.0011, 0.6137], ["N", 0.1628, 0.1633, 0.6113], ["N", 0.328, 0.4903, 0.6119], ["N", 0.5005, 0.828, 0.6117], ["N", 0.5004, 0.3328, 0.6127], ["N", 0.6656, 0.668, 0.6113], ["N", 0.8328, 0.0063, 0.6126], ["N", 0.6595, 0.1626, 0.6129], ["N", 0.8345, 0.5029, 0.6134], ["N", 0.0048, 0.8351, 0.6126], ["N", 0.9937, 0.3348, 0.6116], ["Ga", 0.168, 0.6673, 0.5697], ["Ga", 0.3329, 0.0, 0.5695], ["Ga", 0.1665, 0.1664, 0.5683], ["Ga", 0.3323, 0.499, 0.5685], ["Ga", 0.4999, 0.8323, 0.5685], ["Ga", 0.5002, 0.3327, 0.569], ["Ga", 0.6663, 0.6671, 0.568], ["Ga", 0.8333, 0.0017, 0.5689], ["Ga", 0.666, 0.1661, 0.5693], ["Ga", 0.8336, 0.4997, 0.5692], ["Ga", 0.0019, 0.8339, 0.5687], ["Ga", 0.9986, 0.3333, 0.5686], ["N", 0.0, 0.5, 0.5546], ["N", 0.1667, 0.8333, 0.5546], ["N", 0.0, 0.0, 0.5546], ["N", 0.1667, 0.3333, 0.5546], ["N", 0.3333, 0.6667, 0.5546], ["N", 0.3333, 0.1667, 0.5546], ["N", 0.5, 0.5, 0.5546], ["N", 0.6667, 0.8333, 0.5546], ["N", 0.5, 0.0, 0.5546], ["N", 0.6667, 0.3333, 0.5546], ["N", 0.8333, 0.6667, 0.5546], ["N", 0.8333, 0.1667, 0.5546], ["Ga", 0.0, 0.5, 0.5109], ["Ga", 0.1667, 0.8333, 0.5109], ["Ga", 0.0, 0.0, 0.5109], ["Ga", 0.1667, 0.3333, 0.5109], ["Ga", 0.3333, 0.6667, 0.5109], ["Ga", 0.3333, 0.1667, 0.5109], ["Ga", 0.5, 0.5, 0.5109], ["Ga", 0.6667, 0.8333, 0.5109], ["Ga", 0.5, 0.0, 0.5109], ["Ga", 0.6667, 0.3333, 0.5109], ["Ga", 0.8333, 0.6667, 0.5109], ["Ga", 0.8333, 0.1667, 0.5109], ["N", 0.1667, 0.6667, 0.4966], ["N", 0.3333, 1.0, 0.4966], ["N", 0.1667, 0.1667, 0.4966], ["N", 0.3333, 0.5, 0.4966], ["N", 0.5, 0.8333, 0.4966], ["N", 0.5, 0.3333, 0.4966], ["N", 0.6667, 0.6667, 0.4966], ["N", 0.8333, 1.0, 0.4966], ["N", 0.6667, 0.1667, 0.4966], ["N", 0.8333, 0.5, 0.4966], ["N", 0.0, 0.8333, 0.4966], ["N", 1.0, 0.3333, 0.4966], ["Ga", 0.1667, 0.6667, 0.4528], ["Ga", 0.3333, 1.0, 0.4528], ["Ga", 0.1667, 0.1667, 0.4528], ["Ga", 0.3333, 0.5, 0.4528], ["Ga", 0.5, 0.8333, 0.4528], ["Ga", 0.5, 0.3333, 0.4528], ["Ga", 0.6667, 0.6667, 0.4528], ["Ga", 0.8333, 1.0, 0.4528], ["Ga", 0.6667, 0.1667, 0.4528], ["Ga", 0.8333, 0.5, 0.4528], ["Ga", 0.0, 0.8333, 0.4528], ["Ga", 1.0, 0.3333, 0.4528], ["N", 0.0, 0.5, 0.4385], ["N", 0.1667, 0.8333, 0.4385], ["N", 0.0, 0.0, 0.4385], ["N", 0.1667, 0.3333, 0.4385], ["N", 0.3333, 0.6667, 0.4385], ["N", 0.3333, 0.1667, 0.4385], ["N", 0.5, 0.5, 0.4385], ["N", 0.6667, 0.8333, 0.4385], ["N", 0.5, 0.0, 0.4385], ["N", 0.6667, 0.3333, 0.4385], ["N", 0.8333, 0.6667, 0.4385], ["N", 0.8333, 0.1667, 0.4385], ["Ga", 0.0, 0.5, 0.3948], ["Ga", 0.1667, 0.8333, 0.3948], ["Ga", 0.0, 0.0, 0.3948], ["Ga", 0.1667, 0.3333, 0.3948], ["Ga", 0.3333, 0.6667, 0.3948], ["Ga", 0.3333, 0.1667, 0.3948], ["Ga", 0.5, 0.5, 0.3948], ["Ga", 0.6667, 0.8333, 0.3948], ["Ga", 0.5, 0.0, 0.3948], ["Ga", 0.6667, 0.3333, 0.3948], ["Ga", 0.8333, 0.6667, 0.3948], ["Ga", 0.8333, 0.1667, 0.3948], ["N", 0.1667, 0.6667, 0.3805], ["N", 0.3333, 1.0, 0.3805], ["N", 0.1667, 0.1667, 0.3805], ["N", 0.3333, 0.5, 0.3805], ["N", 0.5, 0.8333, 0.3805], ["N", 0.5, 0.3333, 0.3805], ["N", 0.6667, 0.6667, 0.3805], ["N", 0.8333, 1.0, 0.3805], ["N", 0.6667, 0.1667, 0.3805], ["N", 0.8333, 0.5, 0.3805], ["N", 0.0, 0.8333, 0.3805], ["N", 1.0, 0.3333, 0.3805], ["H", 0.3333, 1.0, 0.3577], ["H", 0.1667, 0.1667, 0.3577], ["H", 0.3333, 0.5, 0.3577], ["H", 0.5, 0.8333, 0.3577], ["H", 0.6667, 0.6667, 0.3577], ["H", 0.6667, 0.1667, 0.3577], ["H", 0.8333, 0.5, 0.3577], ["H", 0.0, 0.8333, 0.3577], ["H", 1.0, 0.3333, 0.3577], ["Ga", 0.9946, 0.4981, 0.0001], ["Ga", 0.1728, 0.8334, 0.0017], ["Ga", 0.0009, 0.9976, 0.0022], ["Ga", 0.1812, 0.3355, 0.0016], ["Ga", 0.3267, 0.6584, 0.9965], ["Ga", 0.3329, 0.162, 0.0037], ["Ga", 0.5034, 0.5064, 0.003], ["Ga", 0.6704, 0.8374, 0.0015], ["Ga", 0.5098, 0.0016, 0.9973], ["Ga", 0.6614, 0.3346, 0.9988], ["Ga", 0.8308, 0.6633, 0.0005], ["Ga", 0.8435, 0.169, 0.9994], ["N", 0.1638, 0.6629, 0.014], ["N", 0.3414, 0.9982, 0.015], ["N", 0.1664, 0.1627, 0.0162], ["N", 0.3364, 0.5038, 0.0157], ["N", 0.4963, 0.8291, 0.0125], ["N", 0.498, 0.3341, 0.0154], ["N", 0.6714, 0.6707, 0.0157], ["N", 0.8378, 0.0036, 0.0154], ["N", 0.675, 0.1719, 0.0124], ["N", 0.8288, 0.4974, 0.0146], ["N", 0.0009, 0.8297, 0.014], ["N", 0.009, 0.336, 0.0128], ["Ga", 0.1668, 0.6657, 0.0577], ["Ga", 0.335, 0.9994, 0.0584], ["Ga", 0.1665, 0.1663, 0.0591], ["Ga", 0.3336, 0.5014, 0.0586], ["Ga", 0.4983, 0.8324, 0.0568], ["Ga", 0.5005, 0.3338, 0.0587], ["Ga", 0.6678, 0.6675, 0.0588], ["Ga", 0.8338, 0.0008, 0.0586], ["Ga", 0.6676, 0.1673, 0.057], ["Ga", 0.8325, 0.4995, 0.0581], ["Ga", 0.9999, 0.8324, 0.0582], ["Ga", 0.0011, 0.3336, 0.0575], ["N", 0.0, 0.5, 0.0723], ["N", 0.1667, 0.8333, 0.0723], ["N", 0.0, 0.0, 0.0723], ["N", 0.1667, 0.3333, 0.0723], ["N", 0.3333, 0.6667, 0.0723], ["N", 0.3333, 0.1667, 0.0723], ["N", 0.5, 0.5, 0.0723], ["N", 0.6667, 0.8333, 0.0723], ["N", 0.5, 0.0, 0.0723], ["N", 0.6667, 0.3333, 0.0723], ["N", 0.8333, 0.6667, 0.0723], ["N", 0.8333, 0.1667, 0.0723], ["Ga", 0.0, 0.5, 0.1161], ["Ga", 0.1667, 0.8333, 0.1161], ["Ga", 0.0, 0.0, 0.1161], ["Ga", 0.1667, 0.3333, 0.1161], ["Ga", 0.3333, 0.6667, 0.1161], ["Ga", 0.3333, 0.1667, 0.1161], ["Ga", 0.5, 0.5, 0.1161], ["Ga", 0.6667, 0.8333, 0.1161], ["Ga", 0.5, 0.0, 0.1161], ["Ga", 0.6667, 0.3333, 0.1161], ["Ga", 0.8333, 0.6667, 0.1161], ["Ga", 0.8333, 0.1667, 0.1161], ["N", 0.1667, 0.6667, 0.1304], ["N", 0.3333, 1.0, 0.1304], ["N", 0.1667, 0.1667, 0.1304], ["N", 0.3333, 0.5, 0.1304], ["N", 0.5, 0.8333, 0.1304], ["N", 0.5, 0.3333, 0.1304], ["N", 0.6667, 0.6667, 0.1304], ["N", 0.8333, 1.0, 0.1304], ["N", 0.6667, 0.1667, 0.1304], ["N", 0.8333, 0.5, 0.1304], ["N", 0.0, 0.8333, 0.1304], ["N", 1.0, 0.3333, 0.1304], ["Ga", 0.1667, 0.6667, 0.1741], ["Ga", 0.3333, 1.0, 0.1741], ["Ga", 0.1667, 0.1667, 0.1741], ["Ga", 0.3333, 0.5, 0.1741], ["Ga", 0.5, 0.8333, 0.1741], ["Ga", 0.5, 0.3333, 0.1741], ["Ga", 0.6667, 0.6667, 0.1741], ["Ga", 0.8333, 1.0, 0.1741], ["Ga", 0.6667, 0.1667, 0.1741], ["Ga", 0.8333, 0.5, 0.1741], ["Ga", 0.0, 0.8333, 0.1741], ["Ga", 1.0, 0.3333, 0.1741], ["N", 0.0, 0.5, 0.1884], ["N", 0.1667, 0.8333, 0.1884], ["N", 0.0, 0.0, 0.1884], ["N", 0.1667, 0.3333, 0.1884], ["N", 0.3333, 0.6667, 0.1884], ["N", 0.3333, 0.1667, 0.1884], ["N", 0.5, 0.5, 0.1884], ["N", 0.6667, 0.8333, 0.1884], ["N", 0.5, 0.0, 0.1884], ["N", 0.6667, 0.3333, 0.1884], ["N", 0.8333, 0.6667, 0.1884], ["N", 0.8333, 0.1667, 0.1884], ["Ga", 0.0, 0.5, 0.2321], ["Ga", 0.1667, 0.8333, 0.2321], ["Ga", 0.0, 0.0, 0.2321], ["Ga", 0.1667, 0.3333, 0.2321], ["Ga", 0.3333, 0.6667, 0.2321], ["Ga", 0.3333, 0.1667, 0.2321], ["Ga", 0.5, 0.5, 0.2321], ["Ga", 0.6667, 0.8333, 0.2321], ["Ga", 0.5, 0.0, 0.2321], ["Ga", 0.6667, 0.3333, 0.2321], ["Ga", 0.8333, 0.6667, 0.2321], ["Ga", 0.8333, 0.1667, 0.2321], ["N", 0.1667, 0.6667, 0.2464], ["N", 0.3333, 1.0, 0.2464], ["N", 0.1667, 0.1667, 0.2464], ["N", 0.3333, 0.5, 0.2464], ["N", 0.5, 0.8333, 0.2464], ["N", 0.5, 0.3333, 0.2464], ["N", 0.6667, 0.6667, 0.2464], ["N", 0.8333, 1.0, 0.2464], ["N", 0.6667, 0.1667, 0.2464], ["N", 0.8333, 0.5, 0.2464], ["N", 0.0, 0.8333, 0.2464], ["N", 1.0, 0.3333, 0.2464], ["H", 0.3333, 1.0, 0.2692], ["H", 0.1667, 0.1667, 0.2692], ["H", 0.3333, 0.5, 0.2692], ["H", 0.5, 0.8333, 0.2692], ["H", 0.6667, 0.6667, 0.2692], ["H", 0.6667, 0.1667, 0.2692], ["H", 0.8333, 0.5, 0.2692], ["H", 0.0, 0.8333, 0.2692], ["H", 1.0, 0.3333, 0.2692], ["O", 0.2266, 0.3145, 0.9617], ["Hf", 0.4197, 0.3382, 0.9387], ["O", 0.6073, 0.5419, 0.7252], ["O", 0.1925, 0.5404, 0.7171], ["N", 0.3634, 0.6303, 0.6692], ["O", 0.4443, 0.2511, 0.7965], ["Hf", 0.8442, 0.3755, 0.8671], ["O", 0.0191, 0.9996, 0.9599], ["O", 0.0409, 0.9049, 0.8018], ["O", 0.2612, 0.4505, 0.7556], ["O", 0.4755, 0.9264, 0.6661], ["N", 0.8498, 0.9529, 0.8408], ["Hf", 0.7439, 0.0573, 0.8501], ["Hf", 0.3611, 0.0103, 0.9367], ["Hf", 0.1258, 0.2804, 0.8719], ["N", 0.1483, 0.9492, 0.9026], ["O", 0.4683, 0.3239, 0.8578], ["O", 0.4573, 0.1957, 0.9129], ["B", 0.2366, 0.4281, 0.7241], ["Hf", 0.5554, 0.6978, 0.812], ["O", 0.2709, 0.9767, 0.7786], ["Hf", 0.642, 0.9855, 0.6912], ["N", 0.4879, 0.7123, 0.918], ["Hf", 0.0903, 0.5224, 0.9278], ["O", 0.8903, 0.6827, 0.7711], ["O", 0.0089, 0.6588, 0.9171], ["Hf", 0.9919, 0.3463, 0.6926], ["Hf", 0.6055, 0.5166, 0.8657], ["B", 0.8344, 0.8417, 0.6771], ["N", 0.6699, 0.3385, 0.6705], ["Hf", 0.6067, 0.2272, 0.7988], ["O", 0.3718, 0.939, 0.8931], ["Hf", 0.3338, 0.1337, 0.8767], ["O", 0.7368, 0.6291, 0.8297], ["O", 0.8146, 0.492, 0.7221], ["O", 0.6995, 0.8485, 0.7857], ["O", 0.774, 0.5048, 0.88], ["O", 0.9258, 0.5091, 0.8282], ["O", 0.4727, 0.8475, 0.7218], ["Hf", 0.2228, 0.6171, 0.763], ["O", 0.1532, 0.7134, 0.7979], ["N", 0.2825, 0.7441, 0.849], ["N", 0.1016, 0.2718, 0.7216], ["N", 0.6618, 0.9924, 0.8905], ["B", 0.8402, 0.9095, 0.7304], ["O", 0.0885, 0.4581, 0.79], ["O", 0.8178, 0.7039, 0.6655], ["O", 0.9356, 0.9414, 0.7523], ["N", 0.1861, 0.8272, 0.6724], ["O", 0.6926, 0.2214, 0.8386], ["Hf", 0.2956, 0.7382, 0.6942], ["B", 0.3564, 0.6742, 0.9305], ["O", 0.022, 0.7871, 0.8553], ["Hf", 0.0097, 0.8325, 0.9369], ["O", 0.8368, 0.8238, 0.7085], ["O", 0.3381, 0.0294, 0.837], ["Hf", 0.5798, 0.9059, 0.7613], ["Hf", 0.7781, 0.4744, 0.9284], ["O", 0.8254, 0.6644, 0.9575], ["O", 0.8796, 0.1614, 0.9566], ["O", 0.2945, 0.1797, 0.6669], ["Hf", 0.0433, 0.2846, 0.7662], ["Hf", 0.0929, 0.856, 0.7559], ["O", 0.8375, 0.7975, 0.9067], ["Hf", 0.9295, 0.6851, 0.817], ["O", 0.9106, 0.349, 0.7369], ["Hf", 0.133, 0.5496, 0.8332], ["N", 0.7926, 0.3091, 0.9113], ["Hf", 0.4689, 0.8096, 0.879], ["B", 0.6934, 0.2334, 0.6834], ["O", 0.0933, 0.3549, 0.9125], ["Hf", 0.6502, 0.6997, 0.9352], ["Hf", 0.9649, 0.9278, 0.8737], ["O", 0.8621, 0.1388, 0.7859], ["O", 0.3421, 0.1561, 0.9624], ["Hf", 0.9091, 0.9913, 0.7968], ["N", 0.5331, 0.0257, 0.9549], ["O", 0.0297, 0.5067, 0.668], ["O", 0.55, 0.8996, 0.8346], ["O", 0.9868, 0.0924, 0.8979], ["N", 0.7976, 0.1882, 0.6717], ["O", 0.9345, 0.2491, 0.8571], ["N", 0.2701, 0.6164, 0.9562], ["Hf", 0.0582, 0.1802, 0.9379], ["O", 0.7039, 0.855, 0.9617], ["O", 0.0931, 0.2742, 0.6643], ["Hf", 0.2497, 0.11, 0.8066], ["O", 0.5133, 0.5171, 0.6669], ["O", 0.1834, 0.8574, 0.9599], ["O", 0.528, 0.654, 0.8568], ["O", 0.2223, 0.4387, 0.8448], ["O", 0.9703, 0.9712, 0.6675], ["O", 0.1805, 0.7471, 0.7372], ["Hf", 0.6961, 0.52, 0.6898], ["Hf", 0.1372, 0.1419, 0.6909], ["N", 0.7278, 0.3673, 0.7684], ["O", 0.7155, 0.8626, 0.6678], ["O", 0.2696, 0.6867, 0.9071], ["O", 0.1647, 0.1267, 0.8512], ["O", 0.7468, 0.9608, 0.7296], ["N", 0.1487, 0.9737, 0.7153], ["O", 0.1145, 0.1705, 0.7895], ["O", 0.5389, 0.034, 0.7842], ["O", 0.592, 0.4996, 0.9121], ["O", 0.3428, 0.4436, 0.704], ["B", 0.4037, 0.532, 0.6802], ["O", 0.2691, 0.2652, 0.9042], ["Hf", 0.7091, 0.1099, 0.9283], ["Hf", 0.3525, 0.8735, 0.8121], ["Hf", 0.1634, 0.7741, 0.8832], ["O", 0.9442, 0.4753, 0.9596], ["O", 0.627, 0.1507, 0.7078], ["O", 0.5094, 0.5288, 0.9619], ["Hf", 0.688, 0.5336, 0.7626], ["B", 0.8184, 0.3983, 0.7424], ["N", 0.4148, 0.741, 0.7846], ["B", 0.1679, 0.9039, 0.6931], ["O", 0.6308, 0.362, 0.9586], ["O", 0.0515, 0.5284, 0.8763], ["O", 0.5498, 0.5514, 0.7878]]}, "structure_after_r2scan": {"lattice_angstrom": [[9.567, 5.524, 0.0], [-9.567, 5.524, 0.0], [0.0, 0.0, 44.754]], "sites_fractional": [["Ga", 0.0035, 0.5037, 0.6272], ["Ga", 0.1684, 0.8323, 0.6294], ["Ga", 0.9954, 0.9982, 0.6253], ["Ga", 0.1545, 0.3246, 0.6253], ["Ga", 0.3389, 0.6589, 0.6282], ["Ga", 0.3297, 0.168, 0.6276], ["Ga", 0.4983, 0.4988, 0.6251], ["Ga", 0.6681, 0.8341, 0.6257], ["Ga", 0.4926, 0.9899, 0.6261], ["Ga", 0.6646, 0.3311, 0.6285], ["Ga", 0.8335, 0.6704, 0.6243], ["Ga", 0.8286, 0.1717, 0.6287], ["N", 0.1738, 0.6693, 0.6136], ["N", 0.3309, 0.0004, 0.6137], ["N", 0.1617, 0.1622, 0.6115], ["N", 0.3269, 0.4893, 0.6121], ["N", 0.5001, 0.8273, 0.6116], ["N", 0.4992, 0.3322, 0.613], ["N", 0.6646, 0.6669, 0.6113], ["N", 0.8321, 0.0053, 0.6125], ["N", 0.6589, 0.1622, 0.613], ["N", 0.8335, 0.5017, 0.6134], ["N", 0.0034, 0.834, 0.6126], ["N", 0.993, 0.3337, 0.6116], ["Ga", 0.1681, 0.6674, 0.5698], ["Ga", 0.3328, 0.0001, 0.5696], ["Ga", 0.1664, 0.1663, 0.5685], ["Ga", 0.3322, 0.4989, 0.5687], ["Ga", 0.4999, 0.8322, 0.5686], ["Ga", 0.5001, 0.3327, 0.5693], ["Ga", 0.6662, 0.667, 0.5681], ["Ga", 0.8333, 0.0018, 0.569], ["Ga", 0.6658, 0.1661, 0.5694], ["Ga", 0.8335, 0.4996, 0.5693], ["Ga", 0.0017, 0.8339, 0.5689], ["Ga", 0.9985, 0.3332, 0.5687], ["N", 0.0, 0.5, 0.5546], ["N", 0.1667, 0.8333, 0.5546], ["N", 0.0, 0.0, 0.5546], ["N", 0.1667, 0.3333, 0.5546], ["N", 0.3333, 0.6667, 0.5546], ["N", 0.3333, 0.1667, 0.5546], ["N", 0.5, 0.5, 0.5546], ["N", 0.6667, 0.8333, 0.5546], ["N", 0.5, 0.0, 0.5546], ["N", 0.6667, 0.3333, 0.5546], ["N", 0.8333, 0.6667, 0.5546], ["N", 0.8333, 0.1667, 0.5546], ["Ga", 0.0, 0.5, 0.5109], ["Ga", 0.1667, 0.8333, 0.5109], ["Ga", 0.0, 0.0, 0.5109], ["Ga", 0.1667, 0.3333, 0.5109], ["Ga", 0.3333, 0.6667, 0.5109], ["Ga", 0.3333, 0.1667, 0.5109], ["Ga", 0.5, 0.5, 0.5109], ["Ga", 0.6667, 0.8333, 0.5109], ["Ga", 0.5, 0.0, 0.5109], ["Ga", 0.6667, 0.3333, 0.5109], ["Ga", 0.8333, 0.6667, 0.5109], ["Ga", 0.8333, 0.1667, 0.5109], ["N", 0.1667, 0.6667, 0.4966], ["N", 0.3333, 1.0, 0.4966], ["N", 0.1667, 0.1667, 0.4966], ["N", 0.3333, 0.5, 0.4966], ["N", 0.5, 0.8333, 0.4966], ["N", 0.5, 0.3333, 0.4966], ["N", 0.6667, 0.6667, 0.4966], ["N", 0.8333, 1.0, 0.4966], ["N", 0.6667, 0.1667, 0.4966], ["N", 0.8333, 0.5, 0.4966], ["N", 0.0, 0.8333, 0.4966], ["N", 1.0, 0.3333, 0.4966], ["Ga", 0.1667, 0.6667, 0.4528], ["Ga", 0.3333, 1.0, 0.4528], ["Ga", 0.1667, 0.1667, 0.4528], ["Ga", 0.3333, 0.5, 0.4528], ["Ga", 0.5, 0.8333, 0.4528], ["Ga", 0.5, 0.3333, 0.4528], ["Ga", 0.6667, 0.6667, 0.4528], ["Ga", 0.8333, 1.0, 0.4528], ["Ga", 0.6667, 0.1667, 0.4528], ["Ga", 0.8333, 0.5, 0.4528], ["Ga", 0.0, 0.8333, 0.4528], ["Ga", 1.0, 0.3333, 0.4528], ["N", 0.0, 0.5, 0.4385], ["N", 0.1667, 0.8333, 0.4385], ["N", 0.0, 0.0, 0.4385], ["N", 0.1667, 0.3333, 0.4385], ["N", 0.3333, 0.6667, 0.4385], ["N", 0.3333, 0.1667, 0.4385], ["N", 0.5, 0.5, 0.4385], ["N", 0.6667, 0.8333, 0.4385], ["N", 0.5, 0.0, 0.4385], ["N", 0.6667, 0.3333, 0.4385], ["N", 0.8333, 0.6667, 0.4385], ["N", 0.8333, 0.1667, 0.4385], ["Ga", 0.0, 0.5, 0.3948], ["Ga", 0.1667, 0.8333, 0.3948], ["Ga", 0.0, 0.0, 0.3948], ["Ga", 0.1667, 0.3333, 0.3948], ["Ga", 0.3333, 0.6667, 0.3948], ["Ga", 0.3333, 0.1667, 0.3948], ["Ga", 0.5, 0.5, 0.3948], ["Ga", 0.6667, 0.8333, 0.3948], ["Ga", 0.5, 0.0, 0.3948], ["Ga", 0.6667, 0.3333, 0.3948], ["Ga", 0.8333, 0.6667, 0.3948], ["Ga", 0.8333, 0.1667, 0.3948], ["N", 0.1667, 0.6667, 0.3805], ["N", 0.3333, 1.0, 0.3805], ["N", 0.1667, 0.1667, 0.3805], ["N", 0.3333, 0.5, 0.3805], ["N", 0.5, 0.8333, 0.3805], ["N", 0.5, 0.3333, 0.3805], ["N", 0.6667, 0.6667, 0.3805], ["N", 0.8333, 1.0, 0.3805], ["N", 0.6667, 0.1667, 0.3805], ["N", 0.8333, 0.5, 0.3805], ["N", 0.0, 0.8333, 0.3805], ["N", 1.0, 0.3333, 0.3805], ["H", 0.3333, 1.0, 0.3577], ["H", 0.1667, 0.1667, 0.3577], ["H", 0.3333, 0.5, 0.3577], ["H", 0.5, 0.8333, 0.3577], ["H", 0.6667, 0.6667, 0.3577], ["H", 0.6667, 0.1667, 0.3577], ["H", 0.8333, 0.5, 0.3577], ["H", 0.0, 0.8333, 0.3577], ["H", 1.0, 0.3333, 0.3577], ["Ga", 0.995, 0.4998, 0.9999], ["Ga", 0.1726, 0.8354, 0.0016], ["Ga", 0.0007, 0.9993, 0.002], ["Ga", 0.1804, 0.3368, 0.0013], ["Ga", 0.3261, 0.6596, 0.9964], ["Ga", 0.3329, 0.1641, 0.0032], ["Ga", 0.5033, 0.5076, 0.0026], ["Ga", 0.6695, 0.8381, 0.0013], ["Ga", 0.5092, 0.0031, 0.997], ["Ga", 0.6616, 0.3366, 0.9985], ["Ga", 0.8308, 0.6648, 0.0004], ["Ga", 0.8426, 0.1701, 0.9995], ["N", 0.1638, 0.6648, 0.014], ["N", 0.3412, 0.0003, 0.0148], ["N", 0.1665, 0.1642, 0.016], ["N", 0.3362, 0.5047, 0.0156], ["N", 0.4961, 0.8305, 0.0126], ["N", 0.4981, 0.3356, 0.0152], ["N", 0.6711, 0.6718, 0.0156], ["N", 0.8372, 0.0046, 0.0153], ["N", 0.6746, 0.1733, 0.0124], ["N", 0.829, 0.4988, 0.0146], ["N", 0.0009, 0.8315, 0.014], ["N", 0.0085, 0.3371, 0.0129], ["Ga", 0.1668, 0.666, 0.0575], ["Ga", 0.3351, 0.9997, 0.0582], ["Ga", 0.1666, 0.1665, 0.0589], ["Ga", 0.3336, 0.5014, 0.0584], ["Ga", 0.4981, 0.8325, 0.0567], ["Ga", 0.5005, 0.334, 0.0584], ["Ga", 0.6677, 0.6676, 0.0586], ["Ga", 0.8337, 0.0008, 0.0585], ["Ga", 0.6675, 0.1676, 0.0569], ["Ga", 0.8324, 0.4996, 0.0579], ["Ga", 0.9999, 0.8326, 0.058], ["Ga", 0.0011, 0.3338, 0.0574], ["N", 0.0, 0.5, 0.0723], ["N", 0.1667, 0.8333, 0.0723], ["N", 0.0, 0.0, 0.0723], ["N", 0.1667, 0.3333, 0.0723], ["N", 0.3333, 0.6667, 0.0723], ["N", 0.3333, 0.1667, 0.0723], ["N", 0.5, 0.5, 0.0723], ["N", 0.6667, 0.8333, 0.0723], ["N", 0.5, 0.0, 0.0723], ["N", 0.6667, 0.3333, 0.0723], ["N", 0.8333, 0.6667, 0.0723], ["N", 0.8333, 0.1667, 0.0723], ["Ga", 0.0, 0.5, 0.1161], ["Ga", 0.1667, 0.8333, 0.1161], ["Ga", 0.0, 0.0, 0.1161], ["Ga", 0.1667, 0.3333, 0.1161], ["Ga", 0.3333, 0.6667, 0.1161], ["Ga", 0.3333, 0.1667, 0.1161], ["Ga", 0.5, 0.5, 0.1161], ["Ga", 0.6667, 0.8333, 0.1161], ["Ga", 0.5, 0.0, 0.1161], ["Ga", 0.6667, 0.3333, 0.1161], ["Ga", 0.8333, 0.6667, 0.1161], ["Ga", 0.8333, 0.1667, 0.1161], ["N", 0.1667, 0.6667, 0.1304], ["N", 0.3333, 1.0, 0.1304], ["N", 0.1667, 0.1667, 0.1304], ["N", 0.3333, 0.5, 0.1304], ["N", 0.5, 0.8333, 0.1304], ["N", 0.5, 0.3333, 0.1304], ["N", 0.6667, 0.6667, 0.1304], ["N", 0.8333, 1.0, 0.1304], ["N", 0.6667, 0.1667, 0.1304], ["N", 0.8333, 0.5, 0.1304], ["N", 0.0, 0.8333, 0.1304], ["N", 1.0, 0.3333, 0.1304], ["Ga", 0.1667, 0.6667, 0.1741], ["Ga", 0.3333, 1.0, 0.1741], ["Ga", 0.1667, 0.1667, 0.1741], ["Ga", 0.3333, 0.5, 0.1741], ["Ga", 0.5, 0.8333, 0.1741], ["Ga", 0.5, 0.3333, 0.1741], ["Ga", 0.6667, 0.6667, 0.1741], ["Ga", 0.8333, 1.0, 0.1741], ["Ga", 0.6667, 0.1667, 0.1741], ["Ga", 0.8333, 0.5, 0.1741], ["Ga", 0.0, 0.8333, 0.1741], ["Ga", 1.0, 0.3333, 0.1741], ["N", 0.0, 0.5, 0.1884], ["N", 0.1667, 0.8333, 0.1884], ["N", 0.0, 0.0, 0.1884], ["N", 0.1667, 0.3333, 0.1884], ["N", 0.3333, 0.6667, 0.1884], ["N", 0.3333, 0.1667, 0.1884], ["N", 0.5, 0.5, 0.1884], ["N", 0.6667, 0.8333, 0.1884], ["N", 0.5, 0.0, 0.1884], ["N", 0.6667, 0.3333, 0.1884], ["N", 0.8333, 0.6667, 0.1884], ["N", 0.8333, 0.1667, 0.1884], ["Ga", 0.0, 0.5, 0.2321], ["Ga", 0.1667, 0.8333, 0.2321], ["Ga", 0.0, 0.0, 0.2321], ["Ga", 0.1667, 0.3333, 0.2321], ["Ga", 0.3333, 0.6667, 0.2321], ["Ga", 0.3333, 0.1667, 0.2321], ["Ga", 0.5, 0.5, 0.2321], ["Ga", 0.6667, 0.8333, 0.2321], ["Ga", 0.5, 0.0, 0.2321], ["Ga", 0.6667, 0.3333, 0.2321], ["Ga", 0.8333, 0.6667, 0.2321], ["Ga", 0.8333, 0.1667, 0.2321], ["N", 0.1667, 0.6667, 0.2464], ["N", 0.3333, 1.0, 0.2464], ["N", 0.1667, 0.1667, 0.2464], ["N", 0.3333, 0.5, 0.2464], ["N", 0.5, 0.8333, 0.2464], ["N", 0.5, 0.3333, 0.2464], ["N", 0.6667, 0.6667, 0.2464], ["N", 0.8333, 1.0, 0.2464], ["N", 0.6667, 0.1667, 0.2464], ["N", 0.8333, 0.5, 0.2464], ["N", 0.0, 0.8333, 0.2464], ["N", 1.0, 0.3333, 0.2464], ["H", 0.3333, 1.0, 0.2692], ["H", 0.1667, 0.1667, 0.2692], ["H", 0.3333, 0.5, 0.2692], ["H", 0.5, 0.8333, 0.2692], ["H", 0.6667, 0.6667, 0.2692], ["H", 0.6667, 0.1667, 0.2692], ["H", 0.8333, 0.5, 0.2692], ["H", 0.0, 0.8333, 0.2692], ["H", 1.0, 0.3333, 0.2692], ["O", 0.2245, 0.3156, 0.9615], ["Hf", 0.4187, 0.3409, 0.9379], ["O", 0.6003, 0.5359, 0.7256], ["O", 0.1861, 0.5362, 0.7168], ["N", 0.3604, 0.6285, 0.6696], ["O", 0.4368, 0.251, 0.795], ["Hf", 0.8425, 0.3762, 0.8669], ["O", 0.017, 0.0017, 0.9599], ["O", 0.0361, 0.9036, 0.8014], ["O", 0.2574, 0.4507, 0.7557], ["O", 0.4745, 0.9266, 0.6658], ["N", 0.8457, 0.9528, 0.8407], ["Hf", 0.7408, 0.0594, 0.8498], ["Hf", 0.3606, 0.0129, 0.9362], ["Hf", 0.1252, 0.2817, 0.8717], ["N", 0.1465, 0.9518, 0.9028], ["O", 0.4704, 0.3258, 0.8571], ["O", 0.4563, 0.1984, 0.9125], ["B", 0.2315, 0.4241, 0.7243], ["Hf", 0.547, 0.6981, 0.8117], ["O", 0.2646, 0.9753, 0.7781], ["Hf", 0.6383, 0.982, 0.6912], ["N", 0.4858, 0.7138, 0.9177], ["Hf", 0.0897, 0.5249, 0.9271], ["O", 0.8856, 0.6791, 0.7709], ["O", 0.0073, 0.6615, 0.9172], ["Hf", 0.991, 0.3456, 0.6928], ["Hf", 0.6051, 0.5188, 0.8652], ["B", 0.8317, 0.8381, 0.6769], ["N", 0.6676, 0.3362, 0.6709], ["Hf", 0.5988, 0.2267, 0.7993], ["O", 0.3717, 0.945, 0.8923], ["Hf", 0.334, 0.1354, 0.876], ["O", 0.7368, 0.6227, 0.8292], ["O", 0.8083, 0.4884, 0.7226], ["O", 0.6927, 0.8461, 0.7854], ["O", 0.7727, 0.5052, 0.8802], ["O", 0.9254, 0.5094, 0.8285], ["O", 0.4686, 0.8468, 0.7218], ["Hf", 0.2186, 0.6153, 0.763], ["O", 0.1498, 0.7123, 0.7977], ["N", 0.2801, 0.7462, 0.8486], ["N", 0.0985, 0.2697, 0.7221], ["N", 0.6613, 0.9951, 0.8905], ["B", 0.8344, 0.9035, 0.7302], ["O", 0.0869, 0.4569, 0.7907], ["O", 0.8144, 0.7002, 0.6654], ["O", 0.9294, 0.936, 0.7521], ["N", 0.1823, 0.8245, 0.6722], ["O", 0.6903, 0.2231, 0.8388], ["Hf", 0.2903, 0.7354, 0.6947], ["B", 0.3555, 0.6779, 0.9304], ["O", 0.0208, 0.7895, 0.855], ["Hf", 0.0086, 0.8349, 0.9368], ["O", 0.8322, 0.8183, 0.7083], ["O", 0.3374, 0.0335, 0.8362], ["Hf", 0.5766, 0.9089, 0.7612], ["Hf", 0.7781, 0.478, 0.9279], ["O", 0.8256, 0.667, 0.9578], ["O", 0.8788, 0.1642, 0.9568], ["O", 0.29, 0.175, 0.6671], ["Hf", 0.0364, 0.2833, 0.7665], ["Hf", 0.0867, 0.8524, 0.7555], ["O", 0.8361, 0.7993, 0.9065], ["Hf", 0.9299, 0.6851, 0.8166], ["O", 0.9055, 0.3465, 0.7372], ["Hf", 0.132, 0.5498, 0.8336], ["N", 0.7947, 0.3128, 0.9115], ["Hf", 0.4671, 0.8125, 0.8789], ["B", 0.692, 0.231, 0.6837], ["O", 0.0916, 0.3557, 0.9124], ["Hf", 0.6481, 0.7016, 0.9344], ["Hf", 0.9626, 0.929, 0.8733], ["O", 0.8533, 0.134, 0.7853], ["O", 0.3432, 0.1599, 0.9621], ["Hf", 0.9026, 0.9883, 0.7966], ["N", 0.5328, 0.0285, 0.9548], ["O", 0.0263, 0.5036, 0.6677], ["O", 0.5471, 0.9019, 0.8347], ["O", 0.9857, 0.0938, 0.8978], ["N", 0.7955, 0.1857, 0.6717], ["O", 0.934, 0.2517, 0.8568], ["N", 0.2696, 0.6181, 0.9561], ["Hf", 0.0564, 0.182, 0.9376], ["O", 0.7006, 0.8548, 0.9615], ["O", 0.0895, 0.2708, 0.6644], ["Hf", 0.2441, 0.11, 0.8058], ["O", 0.5099, 0.5148, 0.6672], ["O", 0.1836, 0.8628, 0.96], ["O", 0.5298, 0.6577, 0.8567], ["O", 0.2241, 0.4419, 0.8454], ["O", 0.9672, 0.9684, 0.6676], ["O", 0.1746, 0.7436, 0.7368], ["Hf", 0.6914, 0.5171, 0.6905], ["Hf", 0.1349, 0.1399, 0.6917], ["N", 0.7227, 0.3643, 0.769], ["O", 0.713, 0.8603, 0.6675], ["O", 0.2694, 0.6944, 0.9075], ["O", 0.1627, 0.1275, 0.851], ["O", 0.7417, 0.955, 0.7293], ["N", 0.1428, 0.97, 0.7152], ["O", 0.1068, 0.1689, 0.7894], ["O", 0.5344, 0.0353, 0.7845], ["O", 0.5908, 0.5022, 0.9117], ["O", 0.3391, 0.4415, 0.7043], ["B", 0.4003, 0.53, 0.6807], ["O", 0.269, 0.2683, 0.9036], ["Hf", 0.7095, 0.1126, 0.9282], ["Hf", 0.348, 0.8754, 0.8117], ["Hf", 0.1616, 0.7771, 0.8829], ["O", 0.9481, 0.4797, 0.9596], ["O", 0.6275, 0.149, 0.7083], ["O", 0.5098, 0.5308, 0.9617], ["Hf", 0.6816, 0.5303, 0.7631], ["B", 0.8124, 0.3946, 0.743], ["N", 0.411, 0.7436, 0.7842], ["B", 0.1634, 0.9011, 0.6929], ["O", 0.6325, 0.3657, 0.9585], ["O", 0.0515, 0.5311, 0.8768], ["O", 0.5453, 0.5518, 0.7884]]}, "definitions": "The barrier for holes is the channel's valence edge less the insulator's, and that for electrons is the insulator's conduction edge less the channel's. By our own rule, the glass's valence edge passes over one filled level for every 20 anions, which in oxides usually puts it 0.2 to 0.7 eV under the highest, and with nitrogen can put it further. Its conduction edge passes over up to as many empty levels that are spread over fewer than ten atoms.", "run_times": ["r²SCAN and HSE06 on the channel's crystal (4 atoms): 11 s on 16 vCPUs (Intel Xeon).", "melt, quench and vibrations of the glass with PET-MAD, 6 runs (109 atoms): 2,506 to 2,654 s each on 4 vCPUs (AMD EPYC).", "r²SCAN relaxation of the glass in the DFT code, 6 runs (109 atoms): 386 to 775 s each on 16 vCPUs (Intel Xeon).", "levels of the glass in the DFT code, once with HSE06 and twice with dielectric-dependent PBE0, 6 runs (109 atoms): 674 to 2,979 s each on 16 vCPUs (Intel Xeon).", "melt and quench of the insulator on the channel with PET-MAD, 10 runs (288 atoms): 942 to 2,971 s each on 16 vCPUs (AMD EPYC, Intel Xeon).", "r²SCAN relaxation of the stack in the DFT code, 10 runs (378 atoms): 438 to 1,867 s each on 16 vCPUs (AMD EPYC, Intel Xeon)."]}